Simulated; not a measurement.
{"formula": "Na3Mn3GeO8", "space_group": "C2/m", "property": "band gap", "method": {"name": "HSE06, without phonons or spin–orbit coupling", "program": "dft", "known_error": "In our tests on 44 magnetic insulators of 3d metals, HSE06 missed the measured gap, mostly an edge of absorption, by 0.7 eV on average, and was usually too wide."}, "notes": ["The least direct gap is taken within one spin.", "HSE06's band edges were sought on its k-mesh, at points where the ground state's bands lie at or near their edges, and where its own levels pointed to a narrower gap. So a place that symmetry doesn't fix is usually taken from those bands, and is only rough.", "Excitations within a partly filled d shell can absorb light far below this gap.", "Coordinates of k are in the reciprocal axes of the conventional cell.", "The remaining notes are on the crystal's structure and ground state.", "r²SCAN+U can choose the wrong magnetic order, or give one to a crystal that really has none."], "caution": "The crystal's structure or ground state is in some doubt; see the notes after the results.", "values": {"band_gap_eV": 3.16, "gap_type": "indirect", "valence_top_at": "zone-boundary point k = (0.5, 0.5, 0)", "conduction_bottom_at": "near k = (0.9, 0.49, −0.46)", "least_direct_gap_eV": 3.25, "least_direct_gap_at": "near k = (0.9, 0.51, −0.47)", "sizes_of_the_largest_moments_within_atomic_spheres_μB": {"Mn": 3.35}}, "structure": {"cell": {"a": 10.961, "b": 5.703, "c": 6.369, "beta": 121.98}, "sites": [["Na", "2a", 0, 0, 0], ["Na", "4e", 0.25, 0.25, 0], ["Mn", "2d", 0, 0.5, 0.5], ["Mn", "4f", 0.25, 0.25, 0.5], ["Ge", "2c", 0, 0, 0.5], ["O", "4i", 0.2148, 0, 0.6739], ["O", "4i", 0.2525, 0, 0.3007], ["O", "8j", -0.0002, 0.2429, 0.3001]], "relaxed_in": "r²SCAN+U (U = 1.7 eV on Mn)", "starting_structure": "a calculated one from the Alexandria database"}, "ground_state": {"method": "r²SCAN+U", "program": "dft", "energy_above_hull_meV_per_atom": 10, "band_gap_eV": 1.67, "magnetic_order": "ferrimagnetic", "kind_of_order_is_decided_in_this_method": false}, "notes_on_the_results": {"notes": ["Both edges belong to the majority spin.", "The remaining notes are on the crystal's structure and ground state.", "The magnetic order is undecided, since the lowest states are too close to rank with confidence.", "The gap depends on the order: in r²SCAN+U and on the same k-points, another state, with opposed spins and no net moment, has a gap that is 0.09 eV wider."]}, "run_times": {"this_property": ["HSE06 single point with band energies (15 atoms, 48 k-points, bands at 7 k-points, spin-polarised): 25 s on 16 vCPUs (AMD EPYC)."]}}